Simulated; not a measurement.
{"formula": "TaNb6Ir", "space_group": "Cmmm", "property": "optical response and colour of a metal", "method": {"name": "r²SCAN", "program": "dft", "known_error": "In our tests on 21 metals, its reflectance near 633 nm missed the measured one by 4 percentage points in the median, but by 19 to 28 in copper, TiN and AuAl₂, and in an earlier test by 38 in VN."}, "notes": ["The spectrum is that of independent particles, without local fields or spin–orbit coupling. The free electrons' damping isn't calculated, but taken as 0.1 eV. The transitions between bands are smeared by 0.1 eV, and their lifetimes, which would smooth peaks and dips, are left out.", "A reflectance is a flat surface's at normal incidence, and the colour is that of its mirror reflection in daylight. They and ε are means over polarisations. The film is free-standing and has that mean ε, and the sunlight is AM1.5G. The sphere is far smaller than the wavelength, and a value for a range is a mean over photon energy.", "The lowest plasmon is taken as the first energy at which ε₁ rises through zero with an ε₂ under 2, or under 5 if that zero is sharp. The strongest peak of energy loss can lie far higher. Over 8 eV ε₁ often grazes zero, so the plasmon can be many eV wide, and another zero could have counted. Its energy hasn't been tested against measurement."], "structure": {"cell": {"a": 6.551, "b": 9.199, "c": 4.602}, "sites": [["Ta", "2a", 0, 0, 0], ["Nb", "4e", 0.25, 0.25, 0], ["Nb", "4h", 0.2527, 0, 0.5], ["Nb", "4j", 0, 0.2483, 0.5], ["Ir", "2b", 0.5, 0, 0]], "relaxed_in": "r²SCAN", "starting_structure": "a calculated one from the Alexandria database"}, "values": {"unscreened_plasma_energy_of_free_electrons_eV": 6.08, "least_unscreened_plasma_energy_over_polarisations_eV": 5.56, "polarisation_of_plasmon_and_onset": "along a", "lowest_plasmon_eV": 12.41, "interband_onset_eV": null, "reflectance_percent": {"450 nm": 58, "550 nm": 66, "633 nm": 66, "650 nm": 67}, "permittivity_at_633_nm": {"ε1": -10, "ε2": 29}, "interband_ε2": {"0.5 eV": 99, "0.75 eV": 68, "1 eV": 59, "1.25 eV": 49, "1.5 eV": 38, "2 eV": 28, "3 eV": 18, "5 eV": 17}, "plasmonic_quality_−ε1/ε2_at_633_nm": 0.35, "colour_CIELAB": {"L*": 84, "a*": -1, "b*": 6, "C*": 6}, "sunlight_absorbed_by_an_opaque_piece_percent": 30, "daylight_through_a_10_nm_film_percent": 16, "width_of_hyperbolic_range_eV": 0.0, "absorption_of_a_small_sphere_in_water_um2_per_um3": {"400 to 700 nm": 12, "700 to 1350 nm": 3.0}, "mean_interband_ε2_from_800_to_2500_nm": 59}, "ground_state": {"method": "r²SCAN", "program": "dft", "energy_above_hull_meV_per_atom": 29, "magnetic_order": "none"}, "notes_on_the_results": {"notes": ["The free electrons' plasma energy is 6.08 eV (6.8 along a, 5.8 along b and 5.6 along c). The plasmon is given for light polarised along a, where the crystal conducts best. That polarisation's ε₁ first rises through zero at 3.52 eV, but with an ε₂ of 14 that is too damped to count as a plasmon. The lowest zero that is sharp, or has little loss, is the plasmon at 12.41 eV.", "Up to 8 eV, the mean ε₂ of the transitions between bands has a local peak of 18 at 4.8 eV. For light polarised along a, the ε₂ of the transitions between bands is already over 1 at 0.3 eV, the lowest energy that is looked at, so no onset is given. A clear window, in which it stays under 1 just above the plasmon, is looked for only where the plasmon lies under 5 eV.", "At 633 nm, depending on the polarisation, it reflects 67% along a, 67% along b and 65% along c, a contrast of 3 points by the unrounded values.", "The absorption of a small sphere of it in water has no strong, clear peak between 0.5 and 5 eV, but rises to 30 μm² per μm³ by 5 eV. The sphere's plasmon needs ε₁ near −3.5 and a small ε₂.", "From 4.19 eV to 4.43 eV, ε₁ is negative for one polarisation and positive for another, and that is the widest of several such stretches. But to count as hyperbolic it has to be larger in size than ε₂ in both, and no such range is 0.05 eV wide. Within that stretch it comes nearest at 4.36 eV, where ε is −0.04 + 16i along a, 0.27 + 16i along b and −0.39 + 16i along c."]}, "run_times": {"this_property": ["r²SCAN single point with independent-particle optics (8 atoms, 420 k-points, 210-point k-mesh for the optics, 138 bands, k·p interpolation between the k-points): 1.9 min on 4 vCPUs (AMD EPYC)."]}}